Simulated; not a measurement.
{"formula": "SrPdSn2", "space_group": "Cmcm", "property": "electric field gradients and quadrupole couplings", "method": {"name": "r²SCAN", "program": "our DFT code", "known_error": "In our tests on 74 crystals, 83 quadrupole couplings of various elements lay typically 10% from the measured ones, and within 25% four times in five, though small ones can be far off."}, "notes": ["The gradients are for atoms at rest. Vzz is the tensor's principal value of largest size. A coupling is the size of eQVzz/h, for the isotope's tabulated quadrupole moment Q (Stone, IAEA, INDC(NDS)-0833, 2021). A site's number counts its element's sites in the structure's order.", "Spin–orbit coupling is left out, which can move the gradients at and beside Sn. In our tests it moved some heavy elements' by next to nothing, and Bi's in Bi₂Se₃ by over half.", "The gradient at Pd is what is left of large parts that cancel. In our repeats of gradients over 0.3 × 10²¹ V/m² that passed our other checks, our DFT code's and VASP's sizes differed by over a quarter at 3 of 36 sites of Pd and 12 of 55 of Pt."], "caution": "Some of these results are doubtful; see the notes after them.", "structure": {"cell": {"a": 4.663, "b": 19.724, "c": 4.574}, "sites": [["Sr", "4c", 0, 0.1093, 0.25], ["Pd", "4c", 0, 0.3232, 0.25], ["Sn", "4c", 0, 0.4572, 0.25], ["Sn", "4c", 0, 0.7501, 0.25]], "relaxed_in": "r²SCAN", "starting_structure": "a calculated one from the Alexandria database"}, "values": {"sites": {"Sr": {"Vzz_1e21_V_per_m2": 2.79, "asymmetry": 0.38, "isotope": "87Sr", "quadrupole_coupling_size_MHz": 20.6, "highest_NQR_line_MHz": 3.39}, "Pd": {"Vzz_1e21_V_per_m2": -3.07, "asymmetry": 0.29, "Vzz_axis": "along b (towards a neighbouring Sn)", "isotope": "105Pd", "quadrupole_coupling_size_MHz": 49.0, "highest_NQR_line_MHz": 14.5}, "Sn1": {"Vzz_1e21_V_per_m2": 5.96, "asymmetry": 0.56}, "Sn2": {"Vzz_1e21_V_per_m2": -14.1, "asymmetry": 0.11}}}, "ground_state": {"method": "r²SCAN", "program": "our DFT code", "energy_above_hull_meV_per_atom": 0, "magnetic_order": "none"}, "notes_on_the_results": {"notes": ["At Pd, a coarser mesh of k-points changes the gradient by 5%.", "By Löwdin's projections, Pd's d orbitals hold 9.35 electrons, and dxy + dx²−y² − (dxz + dyz)/2 − dz² is −0.03, with z along the axis of Vzz. These counts move charge from anions to cations, so they compare only between sites with like neighbours, and to about 0.03 electron. A positive imbalance makes Vzz more positive, but uneven p orbitals, which aren't counted, often outweigh it.", "At Sr, Sn1 and Sn2, a coarser mesh of k-points may change the gradient by up to a quarter, or by 0.04 × 10²¹ V/m² where it is small.", "The remaining notes are on the crystal's structure and ground state.", "Learned potentials relaxed some other structures of this formula and put them higher, and DFT didn't calculate them, so one may still be lower."]}, "run_times": {"this_property": ["Our DFT code, r²SCAN single point with electric field gradients, 2 runs (8 atoms): 13 s (896 k-points) and 23 s (1,872 k-points) on 16 vCPUs (AMD EPYC).", "Our DFT code, r²SCAN single point (8 atoms, 432 k-points): 29 s on 4 vCPUs (AMD EPYC).", "Together these used 12 vCPU-minutes."]}}